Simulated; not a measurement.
{"formula": "(H3O)UVO6", "space_group": "P2_1/c", "property": "effective masses", "method": {"name": "r²SCAN+rVV10 without spin–orbit coupling or phonons, as the bare bands' conductivity masses, averaged over each edge's carriers at 300 K", "program": "The DFT code and BoltzTraP2 26.3.1"}, "notes": ["The layers lie in the bc plane.", "A carrier's mass is the harmonic mean over directions.", "The distance to the next band is the least at one k-point, among the states within 0.1 eV of the edge.", "Values are capped at 50 mₑ. A heavier mass is only rough, and the interpolation's noise can make it far too light.", "In reality an actinide's 5f bands are much changed by spin–orbit coupling and by correlation, which are left out, so the figures for any edge that is made of them are only a rough guide.", "Coordinates of k are in the reciprocal axes of the conventional cell.", "The remaining notes are on the crystal's structure and ground state.", "Where empty 5f levels set the gap, that in r²SCAN+rVV10 can be far narrower than a hybrid functional's, and we haven't tested it against measurement.", "With spin–orbit coupling a gap in r²SCAN+rVV10 is usually too narrow, so it needn't be nearer the real one than the gap without."], "caution": "Some of these results are doubtful; see the notes after them.", "values": {"electron_mass_mₑ": 5.6, "electron_masses_by_direction_mₑ": {"along b": 3.1, "along c": 4.8, "normal to the bc plane": "over 50"}, "electron_mass_within_layers_mₑ": 3.8, "electron_density_of_states_mass_mₑ": 7.8, "effective_density_of_conduction_states_at_300_K_per_cm3": 5.4e+20, "conduction_bottom_at": "zone-boundary point k = (0.5, 0, 0)", "distance_to_the_next_conduction_band_eV": 0.0, "hole_mass_mₑ": 3.5, "hole_masses_by_direction_mₑ": {"along b": 2.6, "at 6° from a": 2.9, "at 6° from the normal to the ab plane": 8.6}, "hole_mass_within_layers_mₑ": 3.7, "hole_density_of_states_mass_mₑ": 3.9, "effective_density_of_valence_states_at_300_K_per_cm3": 2e+20, "valence_top_at": "Γ", "distance_to_the_next_valence_band_eV": 0.0}, "structure": {"cell": {"a": 6.72, "b": 8.191, "c": 10.432, "beta": 108.19}, "sites": [["U", "4e", 0.0191, 0.0232, 0.3222], ["V", "4e", 0.1338, 0.6423, 0.5581], ["O", "4e", 0.0358, 0.06, 0.1091], ["O", "4e", 0.0593, 0.6526, 0.0015], ["O", "4e", 0.1403, 0.7091, 0.7323], ["O", "4e", 0.245, 0.0551, 0.7424], ["O", "4e", 0.2849, 0.0976, 0.3928], ["O", "4e", 0.3696, 0.622, 0.5627], ["O", "4e", 0.471, 0.236, 0.6401], ["H", "4e", 0.3688, 0.7282, 0.8115], ["H", "4e", 0.3926, 0.1657, 0.6878], ["H", "4e", 0.4335, 0.1995, 0.5451]], "relaxed_in": "r²SCAN+rVV10", "starting_structure": "a calculated one from the Materials Project"}, "ground_state": {"method": "r²SCAN+rVV10", "program": "dft", "energy_above_hull_meV_per_atom": 12, "magnetic_order": "none"}, "notes_on_the_results": {"notes": ["The conduction band comes within 0.02 eV of its bottom at Γ too.", "Electrons, whose edge lies at the zone-boundary point k = (0.5, 0, 0): 3.07 mₑ along b, 4.80 along c and over 1400 normal to the bc plane, with a harmonic mean of 5.61. Within the layers the mass runs from 3.07 mₑ along b to 4.80 along c, with a harmonic mean of 3.75. Their band comes within 0.02 eV of that edge at Γ, where the gap counts as direct. Their density-of-states mass, with all bands and valleys, is 7.77 mₑ. At the edge's own wavevector, the next band lies 0.13 eV higher. Among the states within 0.1 eV of the edge, that vertical distance falls to zero.", "The remaining notes are on the crystal's structure and ground state.", "The ground state's band edges weren't searched for again with spin–orbit coupling, so its gap with that may be too wide."], "on_the_method": {"known_error": "We have no test on bands as narrow as its electrons' and holes', whose masses depend strongly on the functional, and whose real carriers often hop as small polarons."}}, "run_times": {"this_property": ["r²SCAN+rVV10 single point with band energies, 5 runs (48 atoms, 24 k-points): from 21 s (bands at 35 k-points) to 78 s (bands at 320 k-points) on 16 vCPUs (AMD EPYC), summing to 4.3 min.", "BoltzTraP2, band interpolation and Boltzmann transport (48 atoms, 18 bands, 443 irreducible k-points): 6 s on 4 vCPUs (AMD EPYC).", "Together these used 70 vCPU-minutes."]}}